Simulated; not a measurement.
{"formula": "La6RuRhIn2", "space_group": "R-3", "property": "relaxed structure and formation energy", "method": {"name": "r²SCAN", "program": "dft", "known_error": "On alloys and other crystals with few anions or none in our tests, it missed measured formation enthalpies by 0.05 eV per atom and volumes by 1.5% on average. Its competing phases and elements may have used any of our builds. Put on one zero, their energies agreed within 0.13 meV per atom in nine of ten, but about one magnetic run in fifty ended in another state."}, "notes": ["The hull is built from a list of measured and predicted phases of these elements, in the same method. Most of those were relaxed by a learned potential and then loosely by DFT, which in a few left the potential's cell as it was.", "In our tests the cohesive energies of 22 transition metals missed by 0.4 eV per atom on average, and a compound carries its elements' errors in proportion.", "The states at the Fermi level are averaged over about 0.1 eV.", "The formation energy is relative to double hcp La, hcp Ru, fcc Rh and tetragonal In.", "Our list of phases has no other structure of this formula, so none was compared."], "values": {"formation_energy_eV_per_atom": -0.513, "energy_above_hull_meV_per_atom": 58, "cohesive_energy_eV_per_atom": 4.53, "band_gap_eV": 0.0, "states_at_fermi_level_per_eV_per_atom": 0.53, "unenhanced_sommerfeld_coefficient_mJ_per_K2_per_mol_of_atoms": 1.25, "density_g_per_cm3": 6.45, "volume_Å3_per_atom": 32.63, "magnetic_order": "none", "dimensions_of_bonding": 3, "is_polar": false, "nearest_neighbours_Å": {"La–Ru": 2.76, "La–Rh": 2.81, "La–In": 3.37}, "neighbours": {"La": "1 Ru at 2.76 Å, 1 Rh at 2.81 Å (Ru–La–Rh 158°), 3 In (1 at 3.37 and 2 at 3.86 Å) and 8 La at 3.83 to 4.06 Å", "Ru": "6 La at 2.76 Å [octahedron]", "Rh": "6 La at 2.81 Å [octahedron]", "In": "9 La (3 at 3.37 and 6 at 3.86 Å)"}, "lowest_mixture_of_other_formulas": [{"formula": "La3RuIn", "space_group": "P6_3/mmc", "share_of_atoms": 0.5, "formation_energy_eV_per_atom": -0.502, "structure_is_from": "OQMD"}, {"formula": "La8RhIn3", "space_group": "P6_3mc", "share_of_atoms": 0.209, "formation_energy_eV_per_atom": -0.547, "structure_is_by_analogy": true}, {"formula": "La5Rh3", "space_group": "P-1", "share_of_atoms": 0.164, "formation_energy_eV_per_atom": -0.67, "structure_is_from": "Alexandria"}, {"formula": "La11Rh4In9", "space_group": "Cmmm", "share_of_atoms": 0.127, "formation_energy_eV_per_atom": -0.757, "structure_is_from": "Alexandria"}], "energy_above_that_mixture_meV_per_atom": 58}, "structure": {"cell": {"a": 7.817, "c": 18.498}, "sites": [["La", "18f", 0.0037, 0.4324, 0.7497], ["Ru", "3a", 0, 0, 0], ["Rh", "3b", 0, 0, 0.5], ["In", "6c", 0, 0, 0.2507]], "relaxed_in": "r²SCAN", "before_relaxation": {"source": "a calculated one from the Alexandria database", "space_group": "P-1", "cell": {"a": 7.616, "b": 7.641, "c": 7.652, "alpha": 61.74, "beta": 62.15, "gamma": 62.15}, "sites": [["La", "2i", 0.1722, 0.7401, 0.3228], ["La", "2i", 0.2454, 0.6876, 0.8165], ["La", "2i", 0.3238, 0.1723, 0.7664], ["Ru", "1a", 0, 0, 0], ["Rh", "1h", 0.5, 0.5, 0.5], ["In", "2i", 0.2506, 0.2534, 0.2486]]}}, "notes_on_the_results": {"notes": ["DFT reaches this structure both by itself and after a learned potential has taken the relaxation's first steps. No distortion of lower symmetry was looked for, except any that an order of spins or orbitals brings, so the crystal may be unstable against one.", "The crystal's relaxation began in space group P-1 with 10 atoms in the primitive cell, and ended within 0.03 Å of the higher symmetry of space group R-3.", "No lower state came from starting with parallel spins."]}, "run_times": {"relaxation_and_ground_state": ["The learned potential PET-MAD, first guess at the structure, which DFT may not use (10 atoms): 17 s on 4 vCPUs (AMD EPYC).", "r²SCAN single point, 3 runs (10 atoms): from 21 s (5×5×5 k-mesh, light settings) to 36 s (3×3×3 k-mesh, spin-polarised) on 4 vCPUs, summing to 92 s.", "r²SCAN single point, 3 runs (10 atoms): from 9 s (5×5×5 k-mesh, spin-polarised, light settings) to 15 s (324 k-points) on 16 vCPUs, summing to 34 s.", "r²SCAN relaxation, 2 runs (10 atoms): 16 s (48 k-points, 4 steps) and 35 s (5×5×5 k-mesh, 7 steps) on 16 vCPUs.", "r²SCAN single point with band energies (10 atoms, 5×5×5 k-mesh, bands at 145 k-points): 14 s on 16 vCPUs (AMD EPYC).", "Together these used 34 vCPU-minutes."]}}